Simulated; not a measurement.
{"formula": "V4Ru5Pd", "space_group": "P4/mmm", "property": "optical response and colour of a metal", "method": {"name": "r²SCAN", "program": "dft", "known_error": "In our tests on 21 metals, its reflectance near 633 nm missed the measured one by 4 percentage points in the median, but by 19 to 28 in copper, TiN and AuAl₂, and in an earlier test by 38 in VN."}, "notes": ["The spectrum is that of independent particles, without local fields or spin–orbit coupling. The free electrons' damping isn't calculated, but taken as 0.1 eV. The transitions between bands are smeared by 0.1 eV, and their lifetimes, which would smooth peaks and dips, are left out.", "A reflectance is a flat surface's at normal incidence, and the colour is that of its mirror reflection in daylight. They and ε are means over polarisations. The film is free-standing and has that mean ε, and the sunlight is AM1.5G. The sphere is far smaller than the wavelength, and a value for a range is a mean over photon energy. The dip is the lowest clear local minimum from 390 to 750 nm, and its place is only rough.", "These are the figures of the magnetic order that is given, and can change much with that order. The plasma energy and colour can be far off if the moments are false.", "The lowest plasmon is taken as the first energy at which ε₁ rises through zero with an ε₂ under 2, or under 5 if that zero is sharp. The strongest peak of energy loss can lie far higher. Over 8 eV ε₁ often grazes zero, so the plasmon can be many eV wide, and another zero could have counted. Its energy hasn't been tested against measurement."], "caution": "The crystal's structure or ground state is in some doubt; see the notes after the results.", "values": {"unscreened_plasma_energy_of_free_electrons_eV": 3.87, "least_unscreened_plasma_energy_over_polarisations_eV": 2.14, "polarisation_of_plasmon_and_onset": "across c", "lowest_plasmon_eV": 10.68, "interband_onset_eV": null, "reflectance_percent": {"450 nm": 65, "550 nm": 63, "633 nm": 64, "650 nm": 64}, "permittivity_at_633_nm": {"ε1": 3.7, "ε2": 43}, "dip_in_reflectance": {"wavelength_nm": 560, "reflectance_percent": 63}, "interband_ε2": {"0.5 eV": 84, "0.75 eV": 64, "1 eV": 59, "1.25 eV": 49, "1.5 eV": 46, "2 eV": 42, "3 eV": 34, "5 eV": 11}, "colour_CIELAB": {"L*": 84, "a*": 1, "b*": -1, "C*": 2}, "sunlight_absorbed_by_an_opaque_piece_percent": 34, "daylight_through_a_10_nm_film_percent": 10, "width_of_hyperbolic_range_eV": 0.0, "absorption_of_a_small_sphere_in_water_um2_per_um3": {"400 to 700 nm": 6.8, "700 to 1350 nm": 2.8}, "mean_interband_ε2_from_800_to_2500_nm": 59}, "structure": {"cell": {"a": 2.989, "c": 15.305}, "sites": [["V", "2g", 0, 0, 0.0993], ["V", "2g", 0, 0, 0.2997], ["Ru", "1c", 0.5, 0.5, 0], ["Ru", "2h", 0.5, 0.5, 0.1946], ["Ru", "2h", 0.5, 0.5, 0.3792], ["Pd", "1b", 0, 0, 0.5]], "relaxed_in": "r²SCAN", "starting_structure": "a calculated one from the Alexandria database"}, "ground_state": {"method": "r²SCAN", "program": "dft", "energy_above_hull_meV_per_atom": 67, "magnetic_order": "ferromagnetic", "kind_of_order_is_decided_in_this_method": false}, "notes_on_the_results": {"notes": ["The free electrons' plasma energy is 3.87 eV (4.5 across c and 2.1 along c). The plasmon is given for light polarised across c, where the crystal conducts best. That polarisation's ε₁ first rises through zero at 0.76 eV, but with an ε₂ of 55 that is too damped to count as a plasmon. The lowest zero that is sharp, or has little loss, is the plasmon at 10.68 eV.", "For light polarised across c, the ε₂ of the transitions between bands is already over 1 at 0.3 eV, the lowest energy that is looked at, so no onset is given. A clear window, in which it stays under 1 just above the plasmon, is looked for only where the plasmon lies under 5 eV.", "The absorption of a small sphere of it in water has no strong, clear peak between 0.5 and 5 eV, but rises to 36 μm² per μm³ by 5 eV. The sphere's plasmon needs ε₁ near −3.5 and a small ε₂.", "From 0.3 eV, the lowest energy that is looked at, to 0.75 eV, ε₁ is negative for one polarisation and positive for another, and that is the widest of several such stretches. But to count as hyperbolic it has to be larger in size than ε₂ in both, and no such range is 0.05 eV wide. Within that stretch it comes nearest at 0.40 eV, where ε is −101 + 112i across c and 61 + 114i along c.", "The remaining notes are on the crystal's structure and ground state.", "The magnetic order is undecided, since the lowest states are too close to rank with confidence. DFT often gives a metal weak moments that the real one lacks, so this one's may not be real."]}, "run_times": {"this_property": ["r²SCAN single point with independent-particle optics (10 atoms, 676 k-points, 338-point k-mesh for the optics, 172 bands, k·p interpolation between the k-points, spin-polarised): 94 s on 16 vCPUs (Intel Xeon)."]}}